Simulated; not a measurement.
{"material": "amorphous SiO₂/largely crystalline HfO₂ with an oxide layer of 75% Ga and 25% Nd", "family": "dipole layers between amorphous silica and largely crystalline hafnia", "design": {"dopant": "Ga", "codopant": "Nd", "share": 25}, "added_cations_1e14_per_cm2": {"Ga": 5.44, "Nd": 1.81}, "method": "Learned potentials made this structure. NEP89 quenched the two films, and PET-MAD relaxed them, and then, with every mass set to 25 u, melted the middle of the stack at 5000 K, held it at 3200 K for 4.5 ps, cooled it to 1400 K in 9 ps and then to 100 K, and relaxed it. r²SCAN in our DFT code at 500 eV (PAW, Γ point, dipole correction) then relaxed it for up to 12 steps, towards 0.12 eV/Å. Atoms tagged 0 stayed where the potentials put them, and those tagged 2 moved as one body. The undoped stacks' and crystalline oxides' values were calculated beforehand in our DFT code, with the same PAW files. A threshold shift is the vacuum step of a blank, which is the same stack with a layer of HfO₂, less this stack's. The learned potential is poor for open 4f shells, so it melted La in place of Nd, and only the DFT relaxation tells the two apart. There Nd is trivalent, with its 4f electrons held in the core, so their levels are left out of the gap.", "check_against_measurements": "This method missed its check: for six elements, differences between mean shifts were 0.32 V off, where 0.25 was allowed and predicting no change gives 0.44. That supports a large change's direction, and not its size. The other quantities are unchecked. No measured shift was compared for Ga. No measured shift was compared for Nd.", "limits": "There is no silicon channel, gate metal or fixed charge, and the layer was put at the interface by hand. The potentials have no explicit long-range electrostatics. PET-MAD's energies favour large dipoles more than r²SCAN's do, so it probably exaggerates differences between layers. The slab's free faces can set its gap. The melt's height is fixed by an assumed volume for each oxide, which the added thickness mostly repeats.", "note": "This is one small glass. Its step scatters from glass to glass by 0.6 to 1.2 V, depending on the layer, so only the mean of many is a prediction. A state's shares are as our DFT code divides it among the atoms, and another division would give other shares.", "caution": "Some of these results are doubtful; see the notes after them.", "zero_of_the_shifts": "The blank only adds HfO₂ to HfO₂, which should shift nothing, yet its vacuum step lies 0.26 ± 0.05 V from that of the stack with no layer, for an unknown cause. So the zero of these shifts is unsure by about that much, and those from the blank were mostly more negative than the measured ones. This layer's mean shift is negative from the blank and positive from the stack with no layer, so the calculation doesn't show which way it moves a threshold.", "threshold_shift_of_all_cells_V": {"mean": -0.177, "standard_error": 0.075, "cells": 128, "mean_from_the_stack_with_no_layer": 0.088}, "r2SCAN": {"vacuum_step_hafnia_less_silica_eV": -0.752, "slab_gap_eV": 3.811, "highest_filled_state_shares": {"Si": 0.0, "O": 0.94, "Hf": 0.01, "Nd": 0.0, "Ga": 0.05}, "lowest_empty_state_shares": {"Si": 0.03, "O": 0.55, "Hf": 0.18, "Nd": 0.01, "Ga": 0.23}, "threshold_shift_V": -0.21, "largest_force_left_eV_per_angstrom": 0.057, "dopants": {"Ga": {"effective_coordination_number": 3.84, "oxygen_bond_angstrom": 1.851, "share_of_its_oxygens_on_Si": 0.35, "share_of_its_oxygens_on_Hf": 0.55}, "Nd": {"effective_coordination_number": 5.32, "oxygen_bond_angstrom": 2.377, "share_of_its_oxygens_on_Si": 0.27, "share_of_its_oxygens_on_Hf": 0.55}}, "Si_O_Si_bridges": 43, "oxygens_on_one_Si": 10, "O_O_bonds": 0}, "structure_from_the_learned_potentials": {"cell_angstrom": [10.5, 10.5, 29.0], "elements": "Si O Si O O Si Si O Si O O O O Si O Si O O O O Si O Si O O Si Si Si O O O O Si O O Si O O O Si O O O Si O Si O O O O O O O Si Si O O O O O O O Si Si Si O Si O O Si O O Hf Hf Hf Hf Hf O O O Hf Hf O Hf Hf O O O O O O Hf O O O O O O Hf Hf O Hf O O O O O O Hf O O O Hf O Hf O Hf Hf O O O O O Hf O Hf O O O O O Hf Hf O Hf Hf O O O O O O O O O O O Nd O O O O O Ga Ga O O Nd Ga Ga O O Ga Ga", "tags": "11110010100100000000010111100001010100101010001010110011000111111111001122212222211122112112121211111212111212122212112122121212122112212111212211111111111111111111", "positions_angstrom": [[7.568, 4.94, 9.116], [9.525, 3.215, 17.614], [2.477, 10.496, 12.287], [1.038, 9.916, 11.943], [0.617, 8.298, 5.845], [5.634, 7.336, 8.525], [8.406, 4.924, 14.169], [6.863, 6.361, 8.975], [10.48, 8.707, 11.637], [8.092, 10.269, 7.921], [0.619, 5.64, 5.98], [4.997, 7.928, 9.898], [3.835, 1.949, 5.354], [0.667, 4.243, 6.81], [4.625, 6.351, 7.699], [8.202, 0.136, 6.326], [4.425, 3.103, 7.596], [7.179, 9.641, 5.514], [0.771, 4.534, 8.409], [8.822, 2.155, 8.555], [4.677, 1.736, 8.434], [7.291, 3.906, 10.397], [8.435, 2.931, 7.188], [2.607, 8.872, 9.436], [7.174, 9.133, 14.376], [1.692, 6.381, 12.066], [3.242, 2.704, 11.003], [1.352, 7.004, 6.44], [7.817, 1.752, 6.203], [5.42, 7.312, 5.353], [9.778, 3.491, 6.488], [0.105, 8.343, 10.067], [3.579, 0.453, 5.997], [8.34, 0.875, 13.145], [2.006, 3.444, 6.378], [3.611, 8.35, 10.576], [9.753, 10.49, 5.846], [1.272, 7.04, 8.074], [3.734, 9.646, 11.633], [5.799, 8.831, 5.919], [3.881, 3.842, 11.928], [2.869, 7.014, 5.892], [2.506, 1.582, 11.983], [7.788, 0.97, 8.969], [6.238, 1.427, 8.758], [0.658, 9.84, 6.342], [10.111, 3.379, 10.754], [2.009, 0.063, 5.788], [7.999, 6.52, 14.239], [0.725, 9.852, 7.951], [8.182, 0.586, 10.467], [8.988, 9.104, 11.989], [3.978, 0.544, 7.575], [3.627, 3.347, 6.2], [7.54, 7.767, 15.18], [0.528, 7.452, 12.545], [5.976, 8.555, 7.512], [4.214, 4.76, 5.601], [7.401, 4.099, 7.711], [2.074, 5.611, 13.435], [7.325, 3.954, 14.802], [4.156, 1.858, 9.973], [8.785, 4.28, 11.041], [0.816, 4.184, 9.978], [7.963, 10.397, 11.917], [9.814, 4.719, 14.996], [1.139, 8.514, 8.85], [9.006, 5.396, 9.803], [4.566, 9.791, 5.436], [4.319, 6.324, 6.096], [6.252, 7.439, 16.151], [1.11, 5.502, 10.871], [6.868, 4.359, 22.115], [9.456, 2.606, 23.214], [4.206, 9.608, 23.207], [2.66, 4.206, 18.15], [9.458, 9.605, 23.211], [8.309, 0.859, 23.639], [5.459, 6.107, 21.631], [2.738, 6.108, 21.826], [1.622, 4.359, 22.118], [5.119, 6.022, 19.539], [0.618, 1.862, 15.131], [10.49, 2.611, 19.411], [9.455, 6.104, 23.213], [5.5, 4.361, 23.59], [9.026, 5.99, 17.996], [1.464, 2.401, 18.042], [0.249, 7.861, 23.58], [3.967, 9.72, 17.924], [5.762, 0.812, 14.659], [1.622, 7.859, 22.11], [4.1, 0.87, 19.866], [8.308, 4.359, 23.642], [6.912, 9.592, 18.09], [0.249, 4.354, 23.588], [6.529, 5.841, 18.099], [1.333, 0.863, 20.023], [2.735, 7.93, 18.14], [2.724, 0.8, 18.446], [1.409, 9.673, 18.032], [6.871, 7.854, 22.112], [6.746, 2.631, 18.009], [2.735, 2.611, 21.83], [6.634, 0.867, 19.932], [3.499, 2.857, 14.557], [9.298, 8.108, 19.284], [0.211, 2.601, 21.632], [5.307, 2.561, 19.532], [7.99, 6.105, 21.82], [6.602, 7.772, 19.913], [5.456, 2.617, 21.631], [6.872, 0.859, 22.112], [2.735, 9.609, 21.819], [0.073, 9.628, 19.534], [5.498, 0.86, 23.579], [5.226, 9.749, 13.491], [5.371, 9.59, 19.478], [8.309, 7.851, 23.639], [1.336, 4.461, 19.719], [7.984, 2.61, 21.825], [3.059, 7.862, 23.637], [9.374, 0.816, 19.108], [4.206, 2.61, 23.216], [9.325, 4.294, 19.915], [1.62, 0.858, 22.112], [2.926, 7.58, 16.112], [3.058, 0.857, 23.638], [1.332, 7.89, 20.009], [0.208, 9.61, 21.626], [5.499, 7.859, 23.583], [7.668, 7.622, 18.035], [7.951, 4.332, 18.463], [3.058, 4.362, 23.647], [4.207, 6.109, 23.216], [10.455, 6.224, 19.46], [5.458, 9.604, 21.624], [3.674, 5.986, 18.035], [2.926, 0.017, 13.862], [4.095, 4.21, 19.739], [0.214, 6.104, 21.633], [6.61, 4.27, 20.044], [0.249, 0.854, 23.586], [7.982, 9.606, 21.83], [8.734, 8.024, 16.255], [2.095, 3.236, 10.036], [3.969, 2.514, 17.782], [5.613, 2.916, 15.741], [8.153, 1.078, 16.345], [2.97, 7.174, 11.456], [8.7, 4.684, 12.576], [4.607, 5.193, 14.932], [4.688, 7.976, 13.882], [7.666, 0.445, 14.782], [7.737, 0.818, 18.117], [1.577, 4.492, 16.416], [6.424, 9.909, 11.95], [0.766, 6.559, 15.598], [2.209, 1.661, 14.45], [4.544, 6.974, 15.391], [1.072, 6.682, 17.868], [4.13, 7.867, 19.648], [0.113, 3.329, 16.094], [3.544, 4.475, 13.632]]}, "structure_after_r2SCAN": {"cell_angstrom": [10.5, 10.5, 29.0], "elements": "Si O Si O O Si Si O Si O O O O Si O Si O O O O Si O Si O O Si Si Si O O O O Si O O Si O O O Si O O O Si O Si O O O O O O O Si Si O O O O O O O Si Si Si O Si O O Si O O Hf Hf Hf Hf Hf O O O Hf Hf O Hf Hf O O O O O O Hf O O O O O O Hf Hf O Hf O O O O O O Hf O O O Hf O Hf O Hf Hf O O O O O Hf O Hf O O O O O Hf Hf O Hf Hf O O O O O O O O O O O Nd O O O O O Ga Ga O O Nd Ga Ga O O Ga Ga", "tags": "11110010100100000000010111100001010100101010001010110011000111111111001122212222211122112112121211111212111212122212112122121212122112212111212211111111111111111111", "positions_angstrom": [[7.533, 4.925, 9.126], [9.72, 2.967, 17.389], [2.546, 10.368, 12.308], [1.102, 9.772, 12.022], [0.617, 8.298, 5.845], [5.634, 7.336, 8.525], [8.472, 4.763, 14.159], [6.863, 6.361, 8.975], [10.504, 8.622, 11.644], [8.092, 10.269, 7.921], [0.619, 5.64, 5.98], [5.004, 7.892, 9.9], [3.835, 1.949, 5.354], [0.667, 4.243, 6.81], [4.625, 6.351, 7.699], [8.202, 0.136, 6.326], [4.425, 3.103, 7.596], [7.179, 9.641, 5.514], [0.771, 4.534, 8.409], [8.822, 2.155, 8.555], [4.677, 1.736, 8.434], [7.207, 3.834, 10.34], [8.435, 2.931, 7.188], [2.63, 8.866, 9.406], [7.284, 8.999, 14.274], [1.691, 6.278, 12.03], [3.166, 2.594, 10.956], [1.352, 7.004, 6.44], [7.817, 1.752, 6.203], [5.42, 7.312, 5.353], [9.778, 3.491, 6.488], [0.142, 8.312, 10.067], [3.579, 0.453, 5.997], [8.383, 0.83, 13.106], [2.006, 3.444, 6.378], [3.606, 8.297, 10.55], [9.753, 10.49, 5.846], [1.272, 7.04, 8.074], [3.783, 9.557, 11.609], [5.799, 8.831, 5.919], [3.777, 3.793, 11.809], [2.869, 7.014, 5.892], [2.53, 1.458, 11.996], [7.788, 0.97, 8.969], [6.238, 1.427, 8.758], [0.658, 9.84, 6.342], [10.038, 3.271, 10.703], [2.009, 0.063, 5.788], [8.049, 6.349, 14.034], [0.725, 9.852, 7.951], [8.214, 0.57, 10.45], [9.017, 9.058, 11.96], [3.978, 0.544, 7.575], [3.627, 3.347, 6.2], [7.666, 7.596, 15.005], [0.496, 7.314, 12.511], [5.976, 8.555, 7.512], [4.214, 4.76, 5.601], [7.401, 4.099, 7.711], [2.138, 5.557, 13.409], [7.533, 3.888, 15.102], [4.134, 1.794, 9.956], [8.698, 4.13, 11.026], [0.765, 4.062, 9.955], [7.999, 10.358, 11.886], [9.978, 4.604, 14.791], [1.154, 8.514, 8.842], [8.951, 5.336, 9.877], [4.566, 9.791, 5.436], [4.319, 6.324, 6.096], [6.397, 7.246, 15.988], [1.114, 5.327, 10.897], [7.061, 4.079, 21.877], [9.648, 2.325, 22.976], [4.398, 9.328, 22.969], [2.806, 3.975, 17.934], [9.65, 9.325, 22.973], [8.501, 0.579, 23.401], [5.652, 5.826, 21.393], [2.93, 5.828, 21.588], [1.814, 4.078, 21.88], [5.307, 5.743, 19.31], [0.675, 1.719, 14.868], [10.668, 2.35, 19.187], [9.647, 5.824, 22.975], [5.692, 4.081, 23.352], [9.208, 5.725, 17.759], [1.656, 2.146, 17.823], [0.442, 7.58, 23.342], [4.14, 9.433, 17.699], [5.928, 0.704, 14.699], [1.814, 7.579, 21.872], [4.3, 0.609, 19.597], [8.5, 4.078, 23.404], [7.08, 9.31, 17.888], [0.441, 4.074, 23.35], [6.702, 5.576, 17.865], [1.549, 0.576, 19.782], [2.903, 7.662, 17.958], [2.901, 0.533, 18.2], [1.578, 9.404, 17.793], [7.063, 7.573, 21.874], [6.897, 2.35, 17.731], [2.927, 2.33, 21.592], [6.834, 0.612, 19.692], [3.63, 2.727, 14.411], [9.49, 7.834, 19.062], [0.403, 2.32, 21.394], [5.486, 2.307, 19.292], [8.182, 5.824, 21.582], [6.792, 7.485, 19.686], [5.648, 2.336, 21.392], [7.064, 0.578, 21.874], [2.927, 9.329, 21.58], [0.259, 9.365, 19.308], [5.69, 0.58, 23.341], [5.332, 9.654, 13.486], [5.538, 9.312, 19.245], [8.501, 7.571, 23.401], [1.506, 4.186, 19.507], [8.177, 2.33, 21.587], [3.251, 7.582, 23.399], [9.564, 0.56, 18.962], [4.398, 2.33, 22.978], [9.478, 4.017, 19.666], [1.812, 0.578, 21.874], [3.034, 7.349, 15.918], [3.251, 0.577, 23.4], [1.526, 7.63, 19.778], [0.4, 9.329, 21.388], [5.692, 7.579, 23.345], [7.85, 7.345, 17.834], [8.12, 4.059, 18.174], [3.25, 4.082, 23.409], [4.399, 5.829, 22.978], [10.607, 5.944, 19.249], [5.65, 9.324, 21.385], [3.876, 5.725, 17.795], [3.058, -0.104, 13.861], [4.258, 3.943, 19.508], [0.407, 5.824, 21.395], [6.794, 3.984, 19.787], [0.441, 0.573, 23.348], [8.174, 9.326, 21.592], [8.917, 7.763, 16.033], [1.97, 3.014, 9.986], [4.147, 2.299, 17.528], [5.648, 2.813, 15.622], [8.595, 0.623, 16.281], [2.92, 7.107, 11.374], [8.532, 4.324, 12.588], [4.772, 5.028, 14.744], [4.806, 7.861, 13.763], [7.818, 0.298, 14.754], [7.923, 0.532, 17.968], [1.733, 4.269, 16.18], [6.453, 9.886, 11.905], [0.877, 6.376, 15.477], [2.316, 1.573, 14.335], [4.683, 6.799, 15.238], [1.268, 6.365, 17.694], [4.321, 7.59, 19.435], [0.235, 3.174, 15.861], [3.586, 4.373, 13.541]]}, "notes_on_the_results": {"known_limit": "Where our DFT code holds a lanthanide's 4f shell in the core, it uses pslibrary's PAW files with an added f projector. That projector was set by agreement with VASP, so a repeat in VASP isn't wholly independent. "}, "run_times": ["melt and quench of 2 cells with the learned potential PET-MAD, 64 runs (164 atoms): 2,640 to 5,559 s each on 4 vCPUs (AMD EPYC, Intel Xeon).", "r²SCAN relaxation in our DFT code, 128 runs (164 atoms): 117 to 1,167 s each on 16 vCPUs (AMD EPYC, Intel Xeon).", "HSE06 single point in our DFT code, 4 runs (164 atoms): 481 to 775 s each on 16 vCPUs (AMD EPYC, Intel Xeon)."]}